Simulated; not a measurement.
{"formula": "Mg8Ni2Ir", "space_group": "C2/m", "property": "Mössbauer parameters", "of": {"nucleus": "193Ir"}, "method": {"name": "r²SCAN", "program": "dft", "known_error": "These runs use's own PAW data, which differ from the ground state's."}, "notes": ["Spin–orbit coupling is left out, which can move the gradients at and beside Ir. In our tests it moved some heavy elements' by next to nothing, and Bi's in Bi₂Se₃ by over half."], "values": {"sites": {"Ir": {"isomer_shift_mm_per_s": 0.4, "quadrupole_splitting_mm_per_s": -1.3, "Vzz_1e21_V_per_m2": -8.17, "asymmetry": 0.47, "Vzz_axis": "at 43° to its shortest bond (to Mg)"}}}, "structure": {"cell": {"a": 14.04, "b": 4.391, "c": 6.684, "beta": 114.44}, "sites": [["Mg", "4i", 0.1182, 0, 0.4465], ["Mg", "4i", 0.1726, 0, 0.9214], ["Mg", "4i", 0.3439, 0, 0.7845], ["Mg", "4i", 0.4652, 0, 0.257], ["Ni", "4i", 0.2936, 0, 0.3436], ["Ir", "2a", 0, 0, 0]], "relaxed_in": "r²SCAN", "starting_structure": "a calculated one from the Alexandria database"}, "ground_state": {"method": "r²SCAN", "program": "dft", "energy_above_hull_meV_per_atom": 78, "magnetic_order": "none"}, "notes_on_the_results": {"notes": ["The parameters are for atoms at rest. Velocities are for the γ ray of 73 keV. The splitting has the sign of eQVzz, for the ground level's tabulated quadrupole moment Q of +751 mb (Stone, IAEA, INDC(NDS)-0833, 2021).", "By Löwdin's projections in the DFT code, Ir's d orbitals hold 8.78 electrons, and dxy + dx²−y² − (dxz + dyz)/2 − dz² is +0.02, with z along the axis of Vzz. These counts move charge from anions to cations, so they compare only between sites with like neighbours, and to about 0.03 electron. A positive imbalance makes Vzz more positive, but uneven p orbitals, which aren't counted, often outweigh it.", "The isomer shift is against Ir metal, from the density at the nucleus by a straight line that is fitted to the measured shifts of 7 sites. So few sites make the known error itself unsure, and five of them are complex ions, which we calculated in salts of our own choice."]}, "run_times": {"this_property": ["r²SCAN single point with electric field gradients (11 atoms, 1,024 k-points): 1.7 min on 4 vCPUs (Intel Xeon).", "r²SCAN single point with electric field gradients on a coarser k-mesh as a check (11 atoms, 480 k-points): 72 s on 4 vCPUs (Intel Xeon).", "r²SCAN single point (11 atoms, 480 k-points): 16 s on 16 vCPUs (AMD EPYC).", "Together these used 16 vCPU-minutes."]}}